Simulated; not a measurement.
{"layers_of": "CH3CH(CH2)CH3", "formula": "C4H9", "series": "Only the coverage changes.", "abbreviations": {"CH3CH(CH2)CH3": "isobutyl, C4H9"}, "face": "Al₃Sc(111)", "about": "Part of a network of reactions for the thermal atomic layer deposition of Al3Sc on itself. The slab was cut from the crystal at rev-vdW-DF2's lattice (a = 4.094 Å), and is 7.3 Å thick, with its lowest 50% of atoms held and Al and Sc outermost. In rev-vdW-DF2 it had the lowest surface energy of 9 endings of 5 low-index faces that aren't polar, each in its smallest cell, at chemical potentials midway between those of the film's equilibria with its two neighbouring solids. In rev-vdW-DF2's tests of this slab with Cl, CO and an adatom, a finer k-mesh than the energies' moved an energy of adsorption by up to 0.03 eV (2.3%), a wider cell (where the site was the same) by 0.04 eV (2.8%), and more held layers by 0.11 eV (7.6%), where the percentages are of those energies' mean size.", "method": "Plane-wave PAW DFT in our DFT code. rev-vdW-DF2 made the structures and vibrations, from starts that learned potentials proposed, and r²SCAN+rVV10, optB88-vdW and RPBE are single points on those structures. optB88-vdW is close kin to rev-vdW-DF2, so their agreement shows little. RPBE has no dispersion, so it binds large fragments too weakly, to the slab and to each other. A star marks what is adsorbed. Energies are electronic, with no zero-point energy unless they say so. PET-MAD ran with D3 dispersion. The slab is Al48Sc16, with its lowest 32 atoms held, in a cell of 1.16 nm² by 27.5 Å, with a dipole correction. Its k-mesh is 2×2 shifted for structures and 3×3 shifted for energies, which are extrapolated from a Gaussian smearing of 0.2 eV. Each energy had a search for lower electronic states. rev-vdW-DF2's also tested for a magnet, and the other methods have spin only where it found one. Each layer is the lowest that was found with every copy whole and touching the slab, and with no atom of the slab over about 1.8 Å from its site. It has to repeat with the cell, so an order that doesn't fit is missed. Copies may not come within bonding distance, of about 1.25 single bonds, except by metal, Si or B atoms, or as bare P. Nothing here tests a layer against breaking up, or against a compound of the film.", "known_errors": ["Against 9 binding energies of H, O and small molecules on Ru, Rh and Ir, derived from measurements, the mean absolute error was 0.33 eV (29% of the mean size) in rev-vdW-DF2, 0.49 (43%) in r²SCAN+rVV10, 0.33 (29%) in optB88-vdW and 0.29 (25%) in RPBE. In rev-vdW-DF2, all of them were too strong. RPBE's error is mostly that of NH₃ and two alkanes, which it binds too weakly or not at all. In rev-vdW-DF2, 7 differences between them of over 0.2 eV (0.61 on average) were 25% off, and 100% had the right sign. So rev-vdW-DF2 missed our pass mark (0.2 eV and 25%, with differences under 50% off and 85% right in sign). Trends between faces are barely tested. No measured case had a halogen, a precursor or a large ligand, or was on Mo or a compound.", "Against the 7 densest layers seen in vacuum on Ru and Rh, the mean absolute error was 0.10 of a layer (17% of the mean size) in rev-vdW-DF2, 0.14 (23%) in r²SCAN+rVV10, 0.10 (17%) in optB88-vdW and 0.08 (14%) in RPBE. Ours end where one more molecule binds by under 30 kT, partly at assumed temperatures, and Cl's and Br's were 56% and 31% too dense in rev-vdW-DF2, though slow sticking may limit the measured ones. Against 2 measured falls of binding with coverage on Ru, the mean absolute error was 0.18 eV (41% of the mean size) in rev-vdW-DF2, 0.15 (34%) in r²SCAN+rVV10, 0.18 (40%) in optB88-vdW and 0.07 (16%) in RPBE. So rev-vdW-DF2 met our pass mark (20% in the layers, and 0.2 eV and 50% in the falls). No measured case was of a large ligand, or on Mo or a compound.", "For 42 random fragments and faces, a search twice as long from another seed differed by 0.010 eV a copy on average over 216 counts (4% of their mean change with coverage), and 0.24 at worst, where no atom of the slab had moved by over 0.8 Å. Where one had, it was 0.037 eV a copy on average over 69 counts (11% of their mean change with coverage), and 0.23 at worst.", "In 54 random cases with no spin in the narrower cells, VASP's r²SCAN+rVV10 gave the changes in a copy's mean energy with coverage within 0.011 eV of this program's on average (2.4% of their mean size), and 0.05 eV at worst."], "search": "At each count the learned potential PET-MAD began 64 to 96 relaxations, of ordered and random arrangements and of changes to the lowest. Another learned potential also ranked the lowest, with short anneals. DFT relaxed up to 5 of each count, and a lower one may exist.", "reaction": "4 CH4(g) → CH3CH(CH2)CH3* + 3.5 H2(g)", "how_to_read": "A further copy's energy is the mean for those added since the row before. Structures have z from the clean slab's highest atom, and leave out H. Distances between copies leave out H.", "clean_face_in_rev-vdW-DF2": {"sides_Å": [[11.58, 0.0], [-5.79, 10.03]], "repeats_of_its_smallest_cell": 4, "work_function_eV": 4.43, "highest_atoms_Å": "Sc 0.00 0.00 -0.20; Sc -2.90 5.02 -0.20; Sc 5.79 0.00 -0.20; Sc 2.89 5.02 -0.20; Al -2.90 10.00 -0.02; Al -0.01 4.99 -0.02; Al 2.89 10.00 -0.02; Al 5.78 4.99 -0.02; Al 1.43 2.52 0.00; Al -1.46 7.53 0.00; Al 7.22 2.52 0.00; Al 4.33 7.53 0.00; Al -1.43 2.53 -0.02; Al -4.32 7.54 -0.02; Al 4.36 2.53 -0.02; Al 1.47 7.54 -0.02"}, "layers": [{"copies": 1, "per_nm²": 0.9, "each_further_copy_eV": {"rev-vdW-DF2": 2.04, "r²SCAN+rVV10": 2.32, "optB88-vdW": 2.01, "RPBE": 3.38, "range": "1.37 eV, 56% of their mean size (0.31 eV without RPBE)", "signs": "agree"}, "in_rev-vdW-DF2": {"copies_by_their_bonds": {"C to 1 Al and 1 Sc; C to 1 Sc; H to 1 Sc": 1}, "bonds_to_the_slab_Å": {"C–Al": "2.19", "C–Sc": "2.56 to 2.66", "H–Sc": "2.05"}, "mean_bader_charge_e": -0.74, "work_function_eV": 3.99, "largest_move_of_a_slab_atom_Å": 0.21, "structure_Å": "C 0.68 -1.63 1.87; C 0.22 -0.34 2.59; C 1.35 0.30 3.40; C -1.01 -0.60 3.47"}}, {"copies": 2, "per_nm²": 1.7, "each_further_copy_eV": {"rev-vdW-DF2": 2.02, "r²SCAN+rVV10": 2.33, "optB88-vdW": 1.91, "RPBE": 3.19, "range": "1.28 eV, 54% of their mean size (0.42 eV without RPBE)", "signs": "agree"}, "mean_of_all_copies_eV": {"rev-vdW-DF2": 2.03, "r²SCAN+rVV10": 2.32, "optB88-vdW": 1.96, "RPBE": 3.29}, "in_rev-vdW-DF2": {"copies_by_their_bonds": {"C to 1 Al and 1 Sc; H to 1 Sc": 2}, "bonds_to_the_slab_Å": {"C–Al": "2.12", "C–Sc": "2.64", "H–Sc": "2.15"}, "to_the_nearest_other_copy_Å": "4.67", "mean_bader_charge_e": -0.77, "work_function_eV": 3.98, "largest_move_of_a_slab_atom_Å": 0.25, "structure_Å": "C -0.71 8.41 1.88; C -1.83 8.58 2.94; C -2.28 7.23 3.51; C -1.37 9.51 4.07; C 5.08 8.40 1.88; C 3.97 8.58 2.95; C 3.52 7.23 3.51; C 4.43 9.51 4.07"}}, {"copies": 3, "per_nm²": 2.6, "each_further_copy_eV": {"rev-vdW-DF2": 2.01, "r²SCAN+rVV10": 2.3, "optB88-vdW": 1.9, "RPBE": 3.55, "range": "1.65 eV, 68% of their mean size (0.40 eV without RPBE)", "signs": "agree"}, "mean_of_all_copies_eV": {"rev-vdW-DF2": 2.02, "r²SCAN+rVV10": 2.32, "optB88-vdW": 1.94, "RPBE": 3.37}, "in_rev-vdW-DF2": {"copies_by_their_bonds": {"C to 1 Al and 1 Sc; H to 1 Sc": 3}, "bonds_to_the_slab_Å": {"C–Al": "2.12 to 2.13", "C–Sc": "2.62 to 2.69", "H–Sc": "2.14 to 2.17"}, "to_the_nearest_other_copy_Å": "3.83 to 3.87", "mean_bader_charge_e": -0.77, "work_function_eV": 3.82, "largest_move_of_a_slab_atom_Å": 0.24, "structure_Å": "C 9.41 3.37 1.89; C 10.51 3.48 2.97; C 10.78 2.12 3.60; C 10.13 4.51 4.04; C 6.62 8.41 1.90; C 5.79 7.48 2.83; C 6.70 6.51 3.58; C 4.92 8.29 3.80; C 3.80 3.56 1.89; C 2.92 2.87 2.94; C 2.59 3.85 4.08; C 3.58 1.61 3.50"}}, {"copies": 4, "per_nm²": 3.4, "each_further_copy_eV": {"rev-vdW-DF2": 1.92, "r²SCAN+rVV10": 2.21, "optB88-vdW": 1.78, "RPBE": 3.5, "range": "1.72 eV, 73% of their mean size (0.43 eV without RPBE)", "signs": "agree"}, "mean_of_all_copies_eV": {"rev-vdW-DF2": 2.0, "r²SCAN+rVV10": 2.29, "optB88-vdW": 1.9, "RPBE": 3.4}, "in_rev-vdW-DF2": {"copies_by_their_bonds": {"C to 1 Al and 1 Sc; H to 1 Sc": 4}, "bonds_to_the_slab_Å": {"C–Al": "2.12", "C–Sc": "2.66 to 2.69", "H–Sc": "2.14 to 2.16"}, "to_the_nearest_other_copy_Å": "3.75", "mean_bader_charge_e": -0.77, "work_function_eV": 3.69, "largest_move_of_a_slab_atom_Å": 0.24, "structure_Å": "C 5.06 8.34 1.90; C 4.00 8.54 3.01; C 3.40 7.21 3.47; C 4.61 9.29 4.20; C 2.04 3.44 1.90; C 2.77 2.52 2.91; C 1.76 1.64 3.64; C 3.61 3.33 3.90; C -0.73 8.34 1.90; C -1.79 8.54 3.01; C -2.39 7.21 3.47; C -1.18 9.29 4.20; C 7.83 3.44 1.90; C 8.56 2.52 2.91; C 9.40 3.33 3.90; C 7.55 1.64 3.64"}}, {"copies": 5, "per_nm²": 4.3, "each_further_copy_eV": {"rev-vdW-DF2": 3.21, "r²SCAN+rVV10": 3.42, "optB88-vdW": 3.06, "RPBE": 5.43, "range": "2.37 eV, 63% of their mean size (0.36 eV without RPBE)", "signs": "agree"}, "mean_of_all_copies_eV": {"rev-vdW-DF2": 2.24, "r²SCAN+rVV10": 2.51, "optB88-vdW": 2.13, "RPBE": 3.81}, "in_rev-vdW-DF2": {"copies_by_their_bonds": {"C to 1 Al and 1 Sc; H to 1 Sc": 5}, "bonds_to_the_slab_Å": {"C–Al": "2.08 to 2.17", "C–Sc": "2.44 to 2.81", "H–Sc": "2.15 to 2.23"}, "to_the_nearest_other_copy_Å": "3.30 to 3.41", "mean_bader_charge_e": -0.76, "work_function_eV": 3.55, "largest_move_of_a_slab_atom_Å": 0.39, "structure_Å": "C 7.95 3.56 1.80; C 7.79 2.70 3.08; C 8.75 3.16 4.19; C 6.37 2.56 3.62; C 2.00 3.37 1.88; C 0.99 3.01 3.01; C 0.91 4.13 4.05; C 1.41 1.70 3.68; C 4.91 5.14 1.84; C 5.18 6.22 2.90; C 6.61 6.32 3.42; C 4.21 6.02 4.07; C 4.06 10.19 1.96; C 3.59 9.27 3.12; C 2.17 9.48 3.64; C 4.56 9.38 4.30; C -0.77 8.35 1.89; C -1.81 8.29 3.04; C -1.60 9.43 4.04; C -1.71 6.94 3.75"}}, {"copies": 6, "per_nm²": 5.2, "each_further_copy_eV": {"rev-vdW-DF2": 3.78, "r²SCAN+rVV10": 3.95, "optB88-vdW": 3.69, "RPBE": 6.25, "range": "2.56 eV, 58% of their mean size (0.26 eV without RPBE)", "signs": "agree"}, "mean_of_all_copies_eV": {"rev-vdW-DF2": 2.5, "r²SCAN+rVV10": 2.75, "optB88-vdW": 2.39, "RPBE": 4.22}, "in_rev-vdW-DF2": {"copies_by_their_bonds": {"C to 1 Al and 1 Sc; H to 1 Sc": 4, "C to 1 Al": 2}, "bonds_to_the_slab_Å": {"C–Al": "2.11 to 2.18", "C–Sc": "2.63 to 2.70", "H–Sc": "2.23 to 2.29"}, "to_the_nearest_other_copy_Å": "3.31 to 3.36", "mean_bader_charge_e": -0.77, "work_function_eV": 3.35, "largest_move_of_a_slab_atom_Å": 0.33, "structure_Å": "C 9.32 3.15 1.85; C 10.21 3.51 3.07; C 10.19 5.00 3.40; C 9.80 2.72 4.33; C 0.63 8.17 1.85; C 1.52 8.52 3.07; C 1.51 10.01 3.40; C 1.12 7.74 4.33; C 5.14 8.35 1.82; C 4.88 9.45 2.86; C 4.88 8.90 4.30; C 5.94 10.53 2.71; C 2.24 3.33 1.82; C 1.99 4.44 2.86; C 1.99 3.89 4.30; C 3.05 5.52 2.71; C 6.69 5.30 2.03; C 6.66 4.45 3.34; C 5.83 3.18 3.32; C 6.30 5.32 4.55; C -1.99 10.31 2.03; C -2.03 9.47 3.34; C -2.86 8.19 3.32; C -2.39 10.33 4.55"}}, {"copies": 7, "per_nm²": 6.0, "mean_of_all_copies_eV": {"rev-vdW-DF2": 2.99, "r²SCAN+rVV10": 3.27, "optB88-vdW": 2.87, "RPBE": 4.83}, "in_rev-vdW-DF2": {"copies_by_their_bonds": {"C to 1 Al": 3, "C to 1 Al and 1 Sc; H to 1 Sc": 2, "C to 1 Al and 1 Sc": 1, "C to 1 Al and 1 Sc; C to 1 Sc; H to 1 Sc": 1}, "bonds_to_the_slab_Å": {"C–Al": "2.08 to 2.22", "C–Sc": "2.41 to 2.72", "H–Sc": "2.12 to 2.19"}, "to_the_nearest_other_copy_Å": "3.05 to 3.25", "mean_bader_charge_e": -0.74, "work_function_eV": 3.55, "largest_move_of_a_slab_atom_Å": 1.17, "structure_Å": "C 8.10 0.35 2.50; C 8.82 0.97 3.72; C 9.73 -0.01 4.43; C 7.88 1.51 4.81; C -4.93 8.50 2.04; C -3.90 8.99 3.09; C -3.13 7.84 3.71; C -4.48 9.81 4.25; C -0.59 8.45 1.77; C 0.27 7.63 2.75; C 0.48 8.24 4.15; C -0.28 6.26 3.02; C 4.60 2.63 2.61; C 3.89 2.03 3.84; C 4.52 0.71 4.23; C 3.94 2.92 5.08; C 0.94 1.89 1.80; C 0.71 3.18 2.61; C 0.47 2.98 4.12; C 1.87 4.18 2.40; C 8.17 3.40 1.65; C 8.15 4.65 2.54; C 6.75 5.03 2.98; C 8.97 4.45 3.82; C 3.60 7.01 3.10; C 4.11 6.31 4.38; C 5.26 7.00 5.12; C 3.01 6.13 5.44"}}, {"copies": 8, "per_nm²": 6.9, "mean_of_all_copies_eV": {"rev-vdW-DF2": 3.52, "r²SCAN+rVV10": 3.81, "optB88-vdW": 3.4, "RPBE": 5.46}, "in_rev-vdW-DF2": {"copies_by_their_bonds": {"C to 1 Al and 1 Sc; H to 1 Sc": 5, "C to 1 Al": 3}, "bonds_to_the_slab_Å": {"C–Al": "2.09 to 2.16", "C–Sc": "2.58 to 2.80", "H–Sc": "2.17 to 2.27"}, "to_the_nearest_other_copy_Å": "2.76 to 3.08", "mean_bader_charge_e": -0.76, "work_function_eV": 3.49, "largest_move_of_a_slab_atom_Å": 1.41, "structure_Å": "C -1.01 2.02 3.41; C -0.74 2.49 4.89; C -0.89 1.35 5.95; C -1.56 3.62 5.54; C 4.64 2.06 3.28; C 5.01 2.56 4.72; C 4.92 1.45 5.81; C 4.23 3.73 5.33; C 4.94 8.29 1.74; C 4.10 7.60 2.83; C 4.31 8.06 4.30; C 4.15 6.10 2.87; C 1.15 5.56 1.70; C 1.01 4.72 2.99; C 2.01 3.60 2.93; C 1.13 5.39 4.38; C 6.92 5.56 1.71; C 6.91 4.68 2.98; C 8.00 3.65 2.90; C 7.00 5.34 4.38; C 1.84 10.66 1.88; C 2.24 9.99 3.20; C 1.37 8.78 3.31; C 2.00 10.73 4.52; C -3.92 10.41 2.08; C -3.46 9.79 3.42; C -4.06 8.42 3.65; C -3.84 10.58 4.67; C -1.29 8.27 1.93; C -1.00 7.37 3.16; C -1.21 7.87 4.62; C -1.74 6.08 2.98"}}], "denser_layers": "The search stopped once further copies bound over 3.5 eV more weakly than a lone one on PET-MAD. Beyond 6 in the cell further copies bind over 3.5 eV more weakly than a lone one in rev-vdW-DF2, so those rows are forced packings. A real layer may saturate well before that, or take up more by rebuilding the face further.", "lower_structures": ["In rev-vdW-DF2, with 8 in the cell, a start in which one of the slab's atoms left its site ended 0.61 eV a cell lower, so that layer is at best metastable."], "whether_the_methods_agree_on_further_copies": {"margin_eV": 0.05, "on_each_member's_sign": {"agree": 6, "disagree": 0}, "on_each_pair's_order": {"agree": 9, "disagree": 3, "too_close_to_tell": 3}}, "doubts": ["Some of these results are doubtful; see the notes after them."], "notes_on_the_results": {"doubts": ["With 7, 8 in the cell, atoms of the slab move by up to 1.4 Å, which the listed structures don't show. So those energies include a lifting of atoms or a rebuilding of the face, which wasn't searched for itself. They can lie several eV a cell above the lowest, so no further copy's energy is listed between such a row and the next."]}, "run_times": ["a search for a fragment's layers with the learned potential PET-MAD (168 atoms): 5,638 s on 16 vCPUs (Intel Xeon).", "anneals by molecular dynamics, and relaxations with a learned potential, and not DFT, 8 runs (77 to 168 atoms): 28 to 137 s each on one shared H100.", "relaxations with a learned potential, and not DFT, 8 runs (77 to 168 atoms): 1 to 3 s each on one shared H100.", "rev-vdW-DF2 relaxation of a slab in our DFT code, 34 runs (64 to 168 atoms): 17 to 360 s each on 16 vCPUs (AMD EPYC, Intel Xeon).", "rev-vdW-DF2 single point on a slab in our DFT code, with a search for lower electronic states, 10 runs (64 to 168 atoms): 16 to 394 s each on 16 vCPUs (AMD EPYC, Intel Xeon).", "r²SCAN+rVV10 single point on a slab in our DFT code, with a search for lower electronic states, 9 runs (64 to 168 atoms): 84 to 213 s each on 16 vCPUs (AMD EPYC).", "optB88-vdW single point on a slab in our DFT code, with a search for lower electronic states, 9 runs (64 to 168 atoms): 23 to 59 s each on 16 vCPUs (AMD EPYC).", "RPBE single point on a slab in our DFT code, with a search for lower electronic states, 9 runs (64 to 168 atoms): 19 to 52 s each on 16 vCPUs (AMD EPYC)."]}